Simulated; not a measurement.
{"formula": "CsK2Ag3P2", "space_group": "R-3m", "property": "refractive index and optical absorption", "method": {"name": "r²SCAN+rVV10 by independent particles, moved to HSE06's gap, without excitons, local fields, phonons or spin–orbit coupling", "program": "dft", "known_error": "In our tests on 54 crystals with direct gaps over 1.2 eV, it missed the refractive index measured below the gap by 3% on average, while Abbe numbers were about a quarter too high, and absorption near the edge was often only half the measured."}, "notes": ["The onsets share the error of HSE06's gap. In our tests on 80 compounds of Cu or Ag, HSE06 missed the measured gap by 0.35 eV on average, and was usually too narrow.", "Coordinates of k are in the reciprocal axes of the conventional cell.", "The remaining notes are on the crystal's structure and ground state.", "The gap in r²SCAN+rVV10 is typically 20 to 30% too narrow, by our tests."], "caution": "Some of these results are doubtful; see the notes after them.", "values": {"refractive_index_at_long_wavelengths": 2.71, "electronic_permittivity": 7.34, "refractive_index_at_589_nm": 3.35, "refractive_index_at_589_nm_by_polarisation": {"across c": 3.47, "along c": 3.08}, "birefringence_at_long_wavelengths": 0.125, "birefringence_at_589_nm": 0.392, "abbe_number": null, "onset_of_direct_absorption_at_1_per_μm_eV": 1.65, "onset_above_band_gap_eV": 0.03, "onset_of_direct_absorption_at_10_per_μm_eV": 2.29, "direct_absorption_at_589_nm_per_μm": 5.8, "efficiency_of_an_ideal_solar_cell_0.5_μm_thick_by_direct_absorption_percent": 28.6}, "structure": {"cell": {"a": 5.948, "c": 21.074}, "sites": [["Cs", "3a", 0, 0, 0], ["K", "6c", 0, 0, 0.4072], ["Ag", "9d", 0.5, 0, 0.5], ["P", "6c", 0, 0, 0.2497]], "relaxed_in": "r²SCAN+rVV10", "starting_structure": "a calculated one, made by putting other elements into a structure from the Materials Project or the Crystallography Open Database and relaxing it with the learned potential PET-OMat"}, "ground_state": {"method": "r²SCAN+rVV10", "program": "dft", "energy_above_hull_meV_per_atom": 0, "magnetic_order": "none"}, "notes_on_the_results": {"notes": ["Every transition is moved up by 0.38 eV, which makes the least direct gap 1.61 eV, as in HSE06. That is also its band gap.", "The transition across r²SCAN+rVV10's least direct gap, at the zone-boundary point k = (0, 0, 1.5), is allowed: its Kane energy 2|p|²/m is 3.12 eV, as a mean over polarisations (4.7 across c and 0.00 along c). That is summed over the 2 transitions within about 0.03 eV of the lowest.", "Some polarisation reaches 1 per μm at 1.63 eV, and at 2.15 eV all of them do, a spread of 0.52 eV. By axis, it is first reached at 1.63 eV across c and 2.15 eV along c.", "Up to 9 eV, the mean ε₂, smoothed by 0.1 eV, has peaks of 10 at 3.1 eV, 11 at 4.3 eV and 3.1 at 7.0 eV.", "Light of 589 nm lies above the direct gap, so the index there is the real part of a complex one, which we haven't tested and which can change fast with the wavelength. The mean index rises by 0.2243 from 656 to 486 nm, for an Abbe number of 10.5, which doesn't count, since the crystal absorbs at or near those wavelengths.", "Sunlight (AM1.5G) offers 25.0 mA/cm² above the band gap of 1.61 eV, of which a film 500 nm thick on a mirror, with no reflection at its front, absorbs 23.6. With only the radiative loss of a perfect absorber with that gap, a film's efficiency would be 28.6%."]}, "run_times": {"this_property": ["HSE06 single point with band energies (8 atoms, 108 k-points, bands at 3 k-points): 25 s on 16 vCPUs (AMD EPYC).", "r²SCAN+rVV10 single point with independent-particle optics (8 atoms, 108 k-points, 87 bands, k·p interpolation between the k-points): 33 s on 4 vCPUs (Intel Xeon).", "r²SCAN+rVV10 single point with independent-particle optics (8 atoms, 108 k-points, 1 k-point for the optics, 13 empty bands): 18 s on 4 vCPUs (Intel Xeon).", "Together these used 10 vCPU-minutes."]}}